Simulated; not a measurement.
{"formula": "SrSn2Se4", "space_group": "Fdd2", "property": "relaxed structure and ground state", "method": {"name": "revPBE", "program": "dft", "in_general": "The crystal is relaxed with density functional theory in a plane-wave PAW code, using revPBE, a GGA functional, with spin. DFT starts from a learned potential's guess (PET-MAD or PET-OMat) where that lies near the starting structure, and from the starting structure too where the guess goes far. A few collinear magnetic orders are tried wherever a moment survives, and the relaxation keeps the starting symmetry unless such an order lowers it. All this is at 0 K, for perfectly ordered crystals, without zero-point energy, spin–orbit coupling, a Hubbard U or long-range dispersion forces."}, "values": {"volume_Å3_per_atom": 34.0, "density_g_per_cm3": 4.47, "formation_energy_eV_per_atom": -0.81, "band_gap_eV": 1.39, "least_direct_gap_eV": 1.39, "magnetic_order": "none"}, "structure": {"cell": {"a": 22.1, "b": 21.883, "c": 15.749}, "sites": [["Sr", "8a", 0, 0, 0], ["Sr", "8a", 0, 0, 0.4741], ["Sr", "16b", 0.0078, 0.244, 0.9968], ["Sn", "16b", 0.0611, 0.1224, 0.1934], ["Sn", "16b", 0.0732, 0.3735, 0.2851], ["Sn", "16b", 0.0985, 0.3766, 0.7866], ["Sn", "16b", 0.1183, 0.1257, 0.758], ["Se", "16b", 0.03, 0.3768, 0.5937], ["Se", "16b", 0.0361, 0.1225, 0.8766], ["Se", "16b", 0.0211, 0.1246, 0.3478], ["Se", "16b", 0.0258, 0.3765, 0.0728], ["Se", "16b", 0.115, 0.2195, 0.6576], ["Se", "16b", 0.1164, 0.0341, 0.6544], ["Se", "16b", 0.1243, 0.2151, 0.141], ["Se", "16b", 0.127, 0.0312, 0.1438]], "relaxed_in": "revPBE", "starting_structure": "a measured one from the Crystallography Open Database", "before_relaxation": {"space_group": "Fdd2", "cell": {"a": 21.892, "b": 21.893, "c": 13.547}, "sites": [["Sr", "8a", 0, 0, 0], ["Sr", "8a", 0, 0, 0.4948], ["Sr", "16b", 0.0018, 0.2473, 0.9958], ["Sn", "16b", 0.0683, 0.1254, 0.2067], ["Sn", "16b", 0.0741, 0.3748, 0.2785], ["Sn", "16b", 0.1127, 0.3761, 0.7489], ["Sn", "16b", 0.114, 0.1246, 0.7488], ["Se", "16b", 0.0317, 0.3755, 0.6107], ["Se", "16b", 0.0337, 0.1231, 0.8794], ["Se", "16b", 0.0359, 0.127, 0.3844], ["Se", "16b", 0.0369, 0.3743, 0.0979], ["Se", "16b", 0.1205, 0.2153, 0.6332], ["Se", "16b", 0.121, 0.0355, 0.6299], ["Se", "16b", 0.1222, 0.2156, 0.1301], ["Se", "16b", 0.1227, 0.034, 0.1329]]}}, "measured": ["The calculation began from the structure of COD 4000406 (Assoud et al., Chemistry of Materials, 2004, doi:10.1021/cm0499242)."], "notes_on_the_results": {"notes": ["Relaxed SrSn₂Se₄: space group Fdd2, 56 atoms in the primitive cell, 34.00 Å³ per atom, 4.47 g/cm³", "Neighbours: Sr1 and Sr3 have 8 Se at 3.14 to 3.80 Å. Sr2 has 8 Se (6 at 3.17 to 3.41 and 2 at 3.90 Å). Sn1 and Sn4 have 4 Se at 2.55 to 2.61 Å [SnSe₄ tetrahedron, angles 102 to 119°]. Sn2 has 3 Se (1 at 2.82, 1 at 2.85 and 1 at 2.87 Å) [SnSe₃ trigonal pyramid]. Sn3 has 4 Se (3 at 2.81 to 2.90 and 1 at 3.40 Å) [SnSe₄, with angles of 84 to 135°; 2 more Se at 3.96 to 4.01 Å]. Se1 has 2 Sn at 2.55 and 3.40 Å and 2 Sr at 3.14 and 3.16 Å. Se2, Se3, Se7 and Se8 have 2 Sn at 2.59 to 2.87 Å (82 to 103° apart) and 2 Sr at 3.32 to 3.77 Å. Se4 has 1 Sn at 2.55 Å and 2 Sr at 3.16 and 3.17 Å. Se5 and Se6 have 2 Sn at 2.59 to 2.90 Å (81 to 82° apart) and 2 Sr (1 at 3.23 to 3.26 and 1 at 3.80 to 3.90 Å). The shortest Sn–Sn distance is 3.56 Å and Sr–Sn 3.98 Å.", "DFT ends in this structure both from the starting structure and from a learned potential's guess.", "Formation energy: −0.810 eV per atom, from fcc Sr (space group Fm-3m, ferromagnetic in revPBE, unlike the real metal), grey Sn (space group Fd-3m) and trigonal Se (space group P3_121).", "Magnetism: no moments survive from a start with parallel spins.", "Band gap (revPBE): 1.39 eV, direct, at a point near k = (0, 0, 0.33). Here k is in the reciprocal axes of the conventional cell."]}, "run_times": {"this_calculation": ["The learned potential PET-MAD, first guess at the structure, which DFT may not use (56 atoms): 29 s on 4 vCPUs (AMD EPYC).", "revPBE single point, 3 runs (56 atoms): from 32 s (2×2×2 k-mesh, spin-polarised) to 3.2 min (3×3×3 k-mesh) on 16 vCPUs, summing to 4.4 min.", "revPBE relaxation, 3 runs (56 atoms): from 30 s (9 k-points, 2 steps) to 60 s (2×2×2 k-mesh, 11 steps) on 16 vCPUs (AMD EPYC), summing to 2.4 min.", "revPBE single point with band energies, 3 runs (56 atoms, 9 k-points): from 2.1 min to 5.2 min (both of those: bands at 30 k-points) on 16 vCPUs, summing to 9.6 min.", "Together these used 4.4 vCPU-hours."]}}